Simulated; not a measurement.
{"material": "amorphous Ge₃₀Sb₁₇S₂₈Se₂₅", "family": "selector and phase-change alloys", "design": {"base": "Se", "second": "Ge", "second_percent": 30, "third": "Sb", "third_percent": 17, "fourth": "S", "fourth_percent": 28}, "nominal_atomic_percent": {"Ge": 30.0, "S": 28.0, "Sb": 17.0, "Se": 25.0}, "method": "One cell of this glass, which learned potentials quenched from the melt and DFT then relaxed. One cell's values scatter about the glass's. The melts were cooled under a load, which was chosen to bring six trial glasses near their measured densities. So fast a quench leaves more disorder than a real glass has, and the composition may really crystallise or unmix. VASP then calculated the cells in r²SCAN+rVV10 at one k-point, without spin. A cell counts as relaxed if no force is over 0.15 eV/Å. A learned potential proposes how the ions follow a strain or a field, and directions in which it slides are pinned. That can leave one cell's modulus a fifth too high. The moduli are Voigt's averages, an upper bound. Neighbours are counted within 0.4 Å of the sum of their covalent radii but not across four-membered rings, and their means are over the atoms. The mean bond length averages each kind of bond's median. The formation energy is from the elements' crystals and molecules, whose runs had their own cutoff and k-meshes, with no correction. The electrons' responses are plain r²SCAN's. The spectrum is of independent electrons on a finer mesh, with the empty bands raised by HSE06's shift. Tauc's line is fitted where α is 100,000 to 400,000 per cm. The index is at 1550 nm, from that spectrum alone. The index leaves out the defects' absorption, below the Tauc gap or under 0.25 eV in r²SCAN. A nearly gapless cell's index can be a fifth from the others'.", "check_against_measurements": {"summary": "Against measurements on chalcogenide films and glasses, this method's mean error, and its root-mean-square error in a change, were: density 3% low and 4% (32 cases, and 1 with no value); Young's modulus 14% low and 20% (32 cases); index 7% high and 11% (18 cases); dielectric constant κ 4% high and 24% (8 cases, and 2 with no value); Tauc gap 22% low and 29% (27 cases). Over amorphous materials of all sorts, they were 1% high and 2% for 50 bond lengths, and 1% high and 13% for 53 coordination numbers. Between like materials the Tauc gap did no better than predicting no change. There were too few cases to judge dielectric constant κ. No formation energy or thermal conductivity was compared.", "properties": {"density": {"bar": "met", "least_change_taken_as_resolved": "10%"}, "Young's modulus": {"bar": "missed, with an error in a change of 20%, against a bar of 13% and 44% for predicting no change", "least_change_taken_as_resolved": "22%"}, "refractive index": {"bar": "missed, with an error in a change of 11%, against a bar of 3.5% and 22% for predicting no change", "least_change_taken_as_resolved": "13%"}, "mean bond length": {"bar": "missed, with an error in a change of 2.7% among films, against a bar of 2% and 22% for predicting no change", "least_change_taken_as_resolved": "4%"}, "mean coordination number": {"bar": "missed, with an error in a change of 13% (15% among films), against a bar of 10% and 69% for predicting no change", "least_change_taken_as_resolved": "17%"}}, "failed": {"Tauc gap, between like materials": "an error in a change of 29%, against a bar of 9% and 24% for predicting no change"}}, "atoms_in_the_cell": {"Ge": 31, "S": 29, "Sb": 18, "Se": 26}, "density_g_per_cm3": 4.255, "youngs_modulus_gpa": 23.782, "mean_coordination": 2.846, "mean_bond_length_angstrom": 2.456, "formation_energy_ev_per_atom": -0.165, "static_dielectric_constant": 17.615, "refractive_index": 3.064, "tauc_gap_ev": 1.263, "bulk_modulus_gpa": 17.426, "shear_modulus_gpa": 9.344, "electronic_dielectric_constant": 9.253, "hse06_gap_between_levels_at_gamma_ev": 0.979, "failures": [], "structure_from_the_learned_potential": {"cubic_cell_side_angstrom": 14.159, "positions_angstrom": {"Ge": [[3.564, 13.547, 3.321], [8.378, 3.004, 0.462], [10.31, 7.128, 5.861], [2.995, 8.804, 0.837], [6.528, 8.723, 1.354], [0.417, 12.475, 4.788], [11.322, 0.069, 13.563], [5.73, 2.855, 10.165], [11.325, 10.52, 5.37], [7.423, 13.094, 7.796], [0.021, 10.597, 10.942], [4.12, 7.961, 7.318], [9.057, 0.639, 0.161], [1.503, 5.763, 8.173], [13.59, 1.128, 4.921], [11.038, 9.603, 3.068], [4.011, 0.769, 0.59], [2.456, 10.868, 7.818], [2.852, 1.224, 11.015], [6.316, 10.272, 9.701], [4.6, 13.777, 5.626], [5.061, 10.214, 4.834], [5.827, 13.641, 9.722], [4.955, 7.743, 12.411], [11.33, 1.901, 2.802], [12.056, 3.758, 0.069], [12.334, 10.294, 12.589], [1.745, 3.965, 5.223], [13.914, 13.723, 11.435], [8.402, 4.176, 12.368], [8.789, 10.264, 12.2]], "S": [[8.679, 9.191, 0.14], [11.722, 14.15, 11.37], [5.907, 2.436, 7.971], [10.776, 9.311, 11.387], [2.38, 0.905, 2.11], [4.44, 11.742, 6.715], [0.256, 8.931, 9.469], [13.661, 5.113, 0.862], [3.951, 7.894, 2.685], [3.553, 13.991, 9.355], [3.646, 3.268, 10.851], [7.157, 11.2, 4.495], [7.83, 10.898, 8.224], [9.748, 5.969, 12.59], [13.612, 8.646, 13.708], [6.559, 5.179, 3.065], [13.175, 13.603, 3.468], [0.94, 5.481, 10.325], [1.684, 6.115, 4.72], [5.628, 11.868, 11.072], [3.79, 5.858, 7.967], [14.148, 12.403, 9.64], [4.896, 9.691, 13.921], [1.044, 0.062, 6.111], [5.901, 8.334, 6.139], [6.576, 1.061, 11.181], [2.359, 8.945, 6.316], [10.174, 12.413, 5.761], [3.41, 14.063, 12.751]], "Sb": [[11.367, 13.514, 7.569], [4.148, 5.794, 1.43], [11.824, 4.204, 7.963], [0.629, 10.116, 1.403], [0.189, 7.306, 6.345], [12.183, 7.09, 1.019], [13.45, 8.328, 3.265], [3.656, 1.633, 7.167], [6.538, 2.778, 2.364], [11.538, 4.529, 11.711], [8.929, 3.794, 7.831], [11.966, 11.899, 0.535], [7.529, 12.77, 13.617], [13.304, 7.095, 10.733], [7.222, 13.555, 5.131], [0.817, 12.718, 13.716], [9.076, 11.328, 1.427], [6.381, 4.758, 5.513]], "Se": [[9.546, 0.268, 2.465], [9.214, 0.288, 8.691], [12.898, 1.524, 0.609], [4.055, 9.347, 9.316], [1.008, 3.537, 7.424], [11.618, 1.591, 6.155], [5.08, 2.812, 0.139], [8.315, 3.028, 5.354], [3.94, 3.064, 4.806], [6.334, 6.504, 0.047], [2.571, 6.848, 13.669], [13.612, 10.879, 6.187], [8.421, 6.288, 7.108], [2.21, 11.497, 3.57], [9.661, 7.659, 3.663], [11.286, 6.484, 9.167], [1.966, 10.856, 12.308], [10.956, 8.999, 7.163], [12.064, 5.431, 5.645], [6.702, 4.912, 10.813], [0.577, 1.703, 10.782], [10.219, 4.019, 1.706], [0.118, 3.049, 3.747], [9.811, 2.697, 11.113], [5.315, 13.22, 1.625], [7.35, 8.589, 10.994]]}}, "structure_relaxed_by_dft": {"cubic_cell_side_angstrom": 14.258, "positions_angstrom": {"Ge": [[3.793, 12.877, 2.927], [8.411, 3.065, 14.252], [10.344, 7.043, 6.113], [2.985, 8.855, 1.247], [6.573, 8.751, 1.351], [0.149, 12.511, 5.041], [11.45, 0.055, 13.747], [5.822, 2.895, 9.976], [11.288, 10.472, 5.643], [7.362, 13.198, 7.911], [0.004, 10.727, 11.101], [4.314, 7.934, 7.272], [9.174, 0.73, 14.203], [1.791, 5.83, 8.294], [13.438, 1.043, 4.997], [11.003, 9.667, 3.294], [4.061, 0.918, 0.452], [2.509, 10.859, 7.712], [2.962, 1.323, 11.034], [6.266, 10.354, 9.785], [4.425, 13.721, 5.321], [5.185, 10.361, 4.924], [5.722, 13.759, 9.73], [4.563, 7.989, 12.705], [11.031, 2.157, 2.853], [12.071, 3.758, 0.003], [12.396, 10.352, 12.727], [1.684, 3.553, 5.512], [14.159, 13.892, 11.692], [8.636, 4.228, 12.051], [8.854, 10.348, 12.16]], "S": [[8.579, 9.368, 0.089], [11.964, 0.138, 11.586], [6.048, 2.519, 7.781], [10.856, 9.232, 11.582], [2.686, 0.597, 2.159], [4.479, 11.856, 6.784], [0.117, 9.171, 9.461], [13.563, 5.205, 0.95], [4.106, 7.952, 2.969], [3.547, 0.019, 9.274], [3.775, 3.363, 10.751], [7.276, 11.356, 4.625], [7.763, 10.987, 8.299], [9.9, 6.047, 12.443], [13.71, 8.765, 13.912], [6.734, 5.233, 2.792], [13.022, 13.539, 3.62], [1.608, 6.007, 10.542], [1.756, 5.781, 4.837], [5.463, 11.975, 11.073], [4.072, 5.821, 7.904], [0.077, 12.583, 9.861], [4.732, 9.868, 0.065], [0.772, 0.06, 6.256], [6.09, 8.46, 6.158], [6.608, 1.121, 11.085], [2.5, 8.843, 6.248], [10.088, 12.349, 6.034], [3.575, 14.222, 12.725]], "Sb": [[11.313, 13.495, 7.786], [4.289, 5.803, 1.701], [11.99, 3.93, 7.868], [0.652, 10.218, 1.751], [0.451, 7.189, 6.346], [12.185, 7.253, 1.037], [13.443, 8.32, 3.385], [3.785, 1.792, 6.657], [6.634, 2.726, 1.969], [11.837, 4.728, 11.653], [9.044, 3.714, 7.718], [11.881, 11.896, 0.551], [7.525, 13.014, 13.592], [13.803, 7.24, 10.86], [7.131, 13.696, 5.253], [0.679, 12.707, 13.963], [8.924, 11.518, 1.378], [6.448, 4.659, 5.234]], "Se": [[9.338, 0.451, 2.335], [9.188, 0.112, 8.988], [12.832, 1.565, 0.891], [4.069, 9.344, 9.252], [0.944, 3.666, 7.888], [11.422, 1.409, 6.227], [4.804, 3.133, 0.054], [8.613, 3.224, 5.164], [4.716, 2.894, 4.416], [6.156, 6.604, 14.185], [2.494, 6.999, 14.076], [13.499, 10.941, 6.525], [8.604, 6.251, 7.548], [1.949, 11.398, 4.011], [9.693, 7.669, 3.916], [11.915, 6.298, 9.236], [1.898, 10.889, 12.539], [10.958, 8.923, 7.415], [12.081, 5.384, 5.685], [6.853, 4.942, 10.641], [0.673, 1.796, 11.014], [10.086, 4.132, 1.448], [14.026, 3.033, 3.992], [10.205, 2.887, 10.82], [6.025, 14.09, 1.303], [7.258, 8.686, 11.109]]}}, "run_times": ["melt and quench on a learned NEP in LAMMPS, and an anneal on PET-MAD-S 1.6, 6 runs (96 to 104 atoms): 1,085 to 1,301 s each on 4 vCPUs (AMD EPYC).", "r²SCAN+rVV10 relaxation in VASP, 6 runs (96 to 104 atoms): 708 to 1,517 s each on 16 vCPUs (AMD EPYC, Intel Xeon).", "r²SCAN response to a field in VASP, 4 runs (96 to 104 atoms): 1,126 to 3,085 s each on 16 vCPUs (AMD EPYC, Intel Xeon).", "r²SCAN+rVV10 force constants in VASP, 4 runs (96 to 104 atoms): 558 to 1,362 s each on 16 vCPUs (AMD EPYC, Intel Xeon).", "r²SCAN+rVV10 elastic constants in VASP, 6 runs (96 to 104 atoms): 685 to 1,375 s each on 16 vCPUs (AMD EPYC, Intel Xeon).", "HSE06 levels in VASP, 4 runs (96 to 104 atoms): 151 to 314 s each on 16 vCPUs (AMD EPYC, Intel Xeon).", "r²SCAN optical spectrum in VASP, 4 runs (96 to 104 atoms): 531 to 1,177 s each on 16 vCPUs (AMD EPYC)."]}